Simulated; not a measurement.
{"formula": "Co2SiO4", "space_group": "Pnma", "property": "sound speeds, the Debye temperature, and rough estimates of the thermal conductivity", "method": {"name": "Christoffel's equation for sound, starting from the crystal as relaxed in LAK", "program": "VASP 6.6.1", "in_general": "The elastic constants, from strained cells in the ground state's own method, give the speeds and the Debye temperature. Cahill's model gives the conductivity of a glass, and Slack's formula a rough one for the crystal, with no scattering calculated and the anharmonicity guessed from Poisson's ratio. In our test on 51 measured crystals, with r²SCAN's elastic constants, Slack's was typically off by a factor of 2.6, either way. The ground state's own program gives the stresses. Our own scripts fit the elastic constants to them, and apply the published formulas."}, "structure": {"cell": {"a": 10.359, "b": 6.051, "c": 4.802}, "sites": [["Co", "4a", 0, 0, 0], ["Co", "4c", 0.2232, 0.25, 0.4927], ["Si", "4c", 0.4044, 0.25, 0.9289], ["O", "4c", 0.0501, 0.25, 0.7128], ["O", "4c", 0.4072, 0.25, 0.2669], ["O", "8d", 0.1639, 0.5348, 0.2834]], "relaxed_in": "LAK", "starting_structure": "a measured one from the Crystallography Open Database"}, "values": {"longitudinal_sound_speed_of_a_polycrystal_in_km/s": null, "shear_sound_speed_of_a_polycrystal_in_km/s": null, "Debye_mean_of_the_sound_speeds_in_km/s": null, "highest_sound_speed_in_any_direction_in_km/s": null, "lowest_sound_speed_in_any_direction_in_km/s": null, "acoustic_impedance_of_a_polycrystal_in_MRayl": null, "Debye_temperature_from_the_elastic_constants_in_K": null, "least_lattice_thermal_conductivity_at_300_K_by_Cahill's_model_in_W/(m_K)": null, "lattice_thermal_conductivity_at_300_K_by_Slack's_formula_in_W/(m_K)": null}, "notes_on_the_results": {"notes": ["Sound, from the elastic constants by VASP's LAK: not settled. The energy jumps in a strained cell, as it does where the electrons end in another state, so the stresses give no reliable elastic constants."]}, "run_times": {"this_calculation": ["The learned potential PET-OMat, finite-difference Hessian to precondition DFT's relaxation, 7 runs (28 atoms): 14 to 17 s each on 4 vCPUs (AMD EPYC), summing to 1.9 min.", "VASP, LAK relaxation in a fixed cell for the elastic constants, 8 runs (28 atoms, 72 k-points, spin-polarised): from 89 min (13 steps) to 8.6 h (18 steps) on 32 vCPUs, summing to 21 h.", "VASP, LAK relaxation in a fixed cell for the elastic constants, unconverged (28 atoms, 72 k-points, spin-polarised, 26 steps): 6.8 h on 32 vCPUs (Intel Xeon).", "VASP, LAK single point for the elastic constants (28 atoms, 72 k-points, spin-polarised): 57 min on 16 vCPUs (Intel Xeon).", "VASP, LAK relaxation in a fixed cell for the elastic constants, unfinished (28 atoms, 72 k-points, spin-polarised): 10 h on 32 vCPUs (AMD EPYC).", "Together these used 1222 vCPU-hours."]}}